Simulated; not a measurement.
{"series": "The ions of Cr(CO)ₙ, in the gas", "what_changes": "the number of CO ligands, n", "about": "These values are gathered from the members' own records, and the series may have further members that aren't given here. A pair of members is compared in the methods that have both. The methods disagree on it if two put it in opposite orders, each by more than any stated margin, and it's otherwise too close to tell if one is within that margin. Signs are counted likewise. A percentage is null where the mean size is within the margin. Agreement between methods doesn't show that they're right.", "quantities": [{"quantity": "the vertical ionisation energy, in eV", "methods_and_checks": ["Single points in PySCF, in a triple-zeta basis with diffuse functions (quadruple zeta for CCSD(T)), on ωB97X-D3(BJ) structures, with a shared spin–orbit shift and, unless the value is vertical, zero-point energy. A member may never have been made. The check that follows covers only the members that are marked as within it. On 24 measured vertical ionisation energies of transition metals' compounds (d⁰ and d¹⁰ halides and oxides, metallocenes and two carbonyls), ωB97M-V is off by a mean of 0.22 eV (2.3%), which passes the limit of 5% that was set beforehand, as do its trends."], "members": [{"member": "Cr(CO)2", "note": "It's within the check. In ωB97M-V, Cr(CO)2 is a mixture of spins (⟨S²⟩ is 6.55, against 6.00 for a pure quintet), and no energy is corrected for that.", "ωB97M-V": 5.69, "PBE0-D3(BJ)": 6.06, "r²SCAN-D4": 6.39, "B2GP-PLYP-D3(BJ)": 5.51, "CCSD(T)": 5.59}, {"member": "Cr(CO)3", "note": "It's within the check. The methods disagree on the spin of Cr(CO)3: the singlet is lower in r²SCAN-D4 and B2GP-PLYP-D3(BJ), by up to 1.17 eV. The relaxed Cr(CO)3 is taken as the quintet in every method.", "ωB97M-V": 6.44, "PBE0-D3(BJ)": 6.78, "r²SCAN-D4": 7.07, "B2GP-PLYP-D3(BJ)": 6.4, "CCSD(T)": 6.49}, {"member": "Cr(CO)4", "note": "It's within the check. ωB97M-V is 0.35 eV from CCSD(T) for this value, so the main value is unsure.", "ωB97M-V": 7.77, "PBE0-D3(BJ)": 8.03, "r²SCAN-D4": 8.29, "B2GP-PLYP-D3(BJ)": 8.83, "CCSD(T)": 8.13}, {"member": "Cr(CO)5", "note": "It's within the check. ωB97M-V lies 0.30 eV outside the other functionals' range for this value, so the main value is unsure. In smaller compounds of transition metals where it did so, CCSD(T) usually lay towards the others.", "ωB97M-V": 7.93, "PBE0-D3(BJ)": 8.23, "r²SCAN-D4": 8.49, "B2GP-PLYP-D3(BJ)": 8.99}, {"member": "Cr(CO)6", "note": "It's within the check. ωB97M-V lies 0.31 eV outside the other functionals' range for this value, so the main value is unsure. In smaller compounds of transition metals where it did so, CCSD(T) usually lay towards the others.", "ωB97M-V": 8.28, "PBE0-D3(BJ)": 8.59, "r²SCAN-D4": 8.81, "B2GP-PLYP-D3(BJ)": 9.35}], "agreement": {"margin": 0.05, "all methods": {"on_each_member's_sign": {"agree": 5, "disagree": 0}, "on_each_pair's_order": {"agree": 10, "disagree": 0}}, "PBE0-D3(BJ) against ωB97M-V": {"on_each_member's_sign": {"agree": 5, "disagree": 0}, "on_each_pair's_order": {"agree": 10, "disagree": 0}, "mean_difference": 0.316, "mean_absolute_difference_as_percent_of_the_mean_size": 4.4, "mean_absolute_difference_in_changes_between_members_as_percent_of_their_mean_size": 3.9}, "r²SCAN-D4 against ωB97M-V": {"on_each_member's_sign": {"agree": 5, "disagree": 0}, "on_each_pair's_order": {"agree": 10, "disagree": 0}, "mean_difference": 0.588, "mean_absolute_difference_as_percent_of_the_mean_size": 8.1, "mean_absolute_difference_in_changes_between_members_as_percent_of_their_mean_size": 6.9}, "B2GP-PLYP-D3(BJ) against ωB97M-V": {"on_each_member's_sign": {"agree": 5, "disagree": 0}, "on_each_pair's_order": {"agree": 10, "disagree": 0}, "mean_difference": 0.594, "mean_absolute_difference_as_percent_of_the_mean_size": 9.4, "mean_absolute_difference_in_changes_between_members_as_percent_of_their_mean_size": 54.0}, "CCSD(T) against ωB97M-V": {"on_each_member's_sign": {"agree": 3, "disagree": 0}, "on_each_pair's_order": {"agree": 3, "disagree": 0}, "mean_difference": 0.103, "mean_absolute_difference_as_percent_of_the_mean_size": 2.6, "mean_absolute_difference_in_changes_between_members_as_percent_of_their_mean_size": 22.1}}}, {"quantity": "the adiabatic ionisation energy, in eV", "methods_and_checks": ["Single points in PySCF, in a triple-zeta basis with diffuse functions (quadruple zeta for CCSD(T)), on ωB97X-D3(BJ) structures, with a shared spin–orbit shift and, unless the value is vertical, zero-point energy. A member may never have been made. Each ion has the lowest form that any start reached. Other isomers weren't searched for, and may lie lower. The check that follows covers only the members that are marked as within it. On 23 measured adiabatic ionisation energies of transition metals' compounds (small oxides, carbonyls, Cp compounds and three monofluorides), ωB97M-V is off by a mean of 0.22 eV (2.9%), which passes the limit of 5% that was set beforehand, as do its trends."], "members": [{"member": "Cr(CO)2", "note": "It's within the check. In ωB97M-V, Cr(CO)2 is a mixture of spins (⟨S²⟩ is 6.55, against 6.00 for a pure quintet), and no energy is corrected for that.", "ωB97M-V": 5.27, "PBE0-D3(BJ)": 5.74, "r²SCAN-D4": 6.19, "B2GP-PLYP-D3(BJ)": 5.18, "CCSD(T)": 5.3}, {"member": "Cr(CO)3", "note": "It's within the check. The methods disagree on the spin of Cr(CO)3: the singlet is lower in r²SCAN-D4 and B2GP-PLYP-D3(BJ), by up to 1.17 eV. The relaxed Cr(CO)3 is taken as the quintet in every method.", "ωB97M-V": 5.7, "PBE0-D3(BJ)": 6.19, "r²SCAN-D4": 6.64, "B2GP-PLYP-D3(BJ)": 5.77, "CCSD(T)": 5.91}, {"member": "Cr(CO)4", "note": "It's within the check. The methods disagree on the spin of Cr(CO)4⁺: the quartet is lower in PBE0-D3(BJ) and r²SCAN-D4, by up to 0.15 eV. The relaxed Cr(CO)4⁺ is taken as the sextet in every method. ωB97M-V is 0.86 eV from CCSD(T) for this value, so the main value is unsure. Its own record has more doubts.", "ωB97M-V": 6.25, "PBE0-D3(BJ)": 6.89, "r²SCAN-D4": 7.69, "B2GP-PLYP-D3(BJ)": 7.9, "CCSD(T)": 7.12}, {"member": "Cr(CO)5", "note": "It's within the check. The methods disagree on the spin of Cr(CO)5⁺: the quartet is lower in ωB97M-V, by up to 0.03 eV. The relaxed Cr(CO)5⁺ is taken as the doublet in every method. ωB97M-V lies 0.53 eV outside the other functionals' range for this value, so the main value is unsure. In smaller compounds of transition metals where it did so, CCSD(T) usually lay towards the others.", "ωB97M-V": 7.45, "PBE0-D3(BJ)": 7.98, "r²SCAN-D4": 8.37, "B2GP-PLYP-D3(BJ)": 8.86}, {"member": "Cr(CO)6", "note": "It's within the check. ωB97M-V's adiabatic ionisation energy is 0.44 eV (5%) below the measured value that our check had for this molecule. Either may be at fault. ωB97M-V lies 0.53 eV outside the other functionals' range for this value, so the main value is unsure. In smaller compounds of transition metals where it did so, CCSD(T) usually lay towards the others. Its own record has more doubts.", "ωB97M-V": 7.75, "PBE0-D3(BJ)": 8.28, "r²SCAN-D4": 8.61, "B2GP-PLYP-D3(BJ)": 9.23}], "agreement": {"margin": 0.05, "all methods": {"on_each_member's_sign": {"agree": 5, "disagree": 0}, "on_each_pair's_order": {"agree": 10, "disagree": 0}}, "PBE0-D3(BJ) against ωB97M-V": {"on_each_member's_sign": {"agree": 5, "disagree": 0}, "on_each_pair's_order": {"agree": 10, "disagree": 0}, "mean_difference": 0.532, "mean_absolute_difference_as_percent_of_the_mean_size": 8.2, "mean_absolute_difference_in_changes_between_members_as_percent_of_their_mean_size": 5.7}, "r²SCAN-D4 against ωB97M-V": {"on_each_member's_sign": {"agree": 5, "disagree": 0}, "on_each_pair's_order": {"agree": 10, "disagree": 0}, "mean_difference": 1.02, "mean_absolute_difference_as_percent_of_the_mean_size": 15.7, "mean_absolute_difference_in_changes_between_members_as_percent_of_their_mean_size": 17.6}, "B2GP-PLYP-D3(BJ) against ωB97M-V": {"on_each_member's_sign": {"agree": 5, "disagree": 0}, "on_each_pair's_order": {"agree": 10, "disagree": 0}, "mean_difference": 0.904, "mean_absolute_difference_as_percent_of_the_mean_size": 14.5, "mean_absolute_difference_in_changes_between_members_as_percent_of_their_mean_size": 72.9}, "CCSD(T) against ωB97M-V": {"on_each_member's_sign": {"agree": 3, "disagree": 0}, "on_each_pair's_order": {"agree": 3, "disagree": 0}, "mean_difference": 0.37, "mean_absolute_difference_as_percent_of_the_mean_size": 6.4, "mean_absolute_difference_in_changes_between_members_as_percent_of_their_mean_size": 85.7}}}, {"quantity": "the adiabatic electron affinity, in eV", "methods_and_checks": ["Single points in PySCF, in a triple-zeta basis with diffuse functions (quadruple zeta for CCSD(T)), on ωB97X-D3(BJ) structures, with a shared spin–orbit shift and, unless the value is vertical, zero-point energy. A member may never have been made. Each ion has the lowest form that any start reached. Other isomers weren't searched for, and may lie lower. The check that follows covers only the members that are marked as within it. On 36 measured adiabatic electron affinities of transition metals' compounds (mostly oxides and carbonyls, with only two halides), ωB97M-V is off by a mean of 0.20 eV (9.8%), which passes the limit of 12% that was set beforehand, as do its trends."], "members": [{"member": "Cr(CO)2", "note": "It's within the check. The methods disagree on the spin of Cr(CO)2⁻: the sextet is lower in PBE0-D3(BJ) and r²SCAN-D4, by up to 0.20 eV. The relaxed Cr(CO)2⁻ is taken as the quartet in every method. In r²SCAN-D4 the vertical affinity is above the adiabatic one, by up to 0.12 eV in electronic energy, which a method's own lowest structures and states couldn't give. These are single points on ωB97X-D3(BJ)'s, so at least one of the two values is poor there. Its own record has more doubts.", "ωB97M-V": 0.82, "PBE0-D3(BJ)": 0.77, "r²SCAN-D4": 0.78, "B2GP-PLYP-D3(BJ)": 0.73, "CCSD(T)": 0.77}, {"member": "Cr(CO)3", "note": "It's within the check. The methods disagree on the spin of Cr(CO)3: the singlet is lower in r²SCAN-D4 and B2GP-PLYP-D3(BJ), by up to 1.17 eV. The relaxed Cr(CO)3 is taken as the quintet in every method. The quartet of Cr(CO)3⁻ lies too close to its sextet to be sure of its spin.", "ωB97M-V": 1.11, "PBE0-D3(BJ)": 1.39, "r²SCAN-D4": 1.62, "B2GP-PLYP-D3(BJ)": 1.26, "CCSD(T)": 1.33}, {"member": "Cr(CO)4", "note": "It's within the check. In the reference determinant of B2GP-PLYP-D3(BJ), Cr(CO)4⁻ is a mixture of spins (⟨S²⟩ is 0.96, against 0.75 for a pure doublet), which makes B2GP-PLYP-D3(BJ) less sure.", "ωB97M-V": 1.51, "PBE0-D3(BJ)": 1.81, "r²SCAN-D4": 2.01, "B2GP-PLYP-D3(BJ)": 1.73, "CCSD(T)": 1.8}, {"member": "Cr(CO)5", "note": "It's within the check. In the reference determinant of B2GP-PLYP-D3(BJ), Cr(CO)5⁻ is a mixture of spins (⟨S²⟩ is 1.06, against 0.75 for a pure doublet), which makes B2GP-PLYP-D3(BJ) less sure.", "ωB97M-V": 1.89, "PBE0-D3(BJ)": 2.22, "r²SCAN-D4": 2.42, "B2GP-PLYP-D3(BJ)": 1.79}, {"member": "Cr(CO)6", "note": "It's within the check. In the reference determinant of B2GP-PLYP-D3(BJ), Cr(CO)6⁻ is a mixture of spins (⟨S²⟩ is 0.94, against 0.75 for a pure doublet), which makes B2GP-PLYP-D3(BJ) less sure.", "ωB97M-V": 0.3, "PBE0-D3(BJ)": 0.58, "r²SCAN-D4": 0.81, "B2GP-PLYP-D3(BJ)": 0.13}], "agreement": {"margin": 0.05, "all methods": {"on_each_member's_sign": {"agree": 5, "disagree": 0}, "on_each_pair's_order": {"agree": 9, "disagree": 0, "too_close_to_tell": 1}}, "PBE0-D3(BJ) against ωB97M-V": {"on_each_member's_sign": {"agree": 5, "disagree": 0}, "on_each_pair's_order": {"agree": 10, "disagree": 0}, "mean_difference": 0.228, "mean_absolute_difference_as_percent_of_the_mean_size": 22.0, "mean_absolute_difference_in_changes_between_members_as_percent_of_their_mean_size": 20.2}, "r²SCAN-D4 against ωB97M-V": {"on_each_member's_sign": {"agree": 5, "disagree": 0}, "on_each_pair's_order": {"agree": 9, "disagree": 0, "too_close_to_tell": 1}, "mean_difference": 0.402, "mean_absolute_difference_as_percent_of_the_mean_size": 37.1, "mean_absolute_difference_in_changes_between_members_as_percent_of_their_mean_size": 29.7}, "B2GP-PLYP-D3(BJ) against ωB97M-V": {"on_each_member's_sign": {"agree": 5, "disagree": 0}, "on_each_pair's_order": {"agree": 10, "disagree": 0}, "mean_difference": 0.002, "mean_absolute_difference_as_percent_of_the_mean_size": 13.0, "mean_absolute_difference_in_changes_between_members_as_percent_of_their_mean_size": 26.6}, "CCSD(T) against ωB97M-V": {"on_each_member's_sign": {"agree": 3, "disagree": 0}, "on_each_pair's_order": {"agree": 3, "disagree": 0}, "mean_difference": 0.153, "mean_absolute_difference_as_percent_of_the_mean_size": 16.3, "mean_absolute_difference_in_changes_between_members_as_percent_of_their_mean_size": 49.3}}}, {"quantity": "the peak of the total cross section for ionisation by electrons, in Å²", "methods_and_checks": ["The binary-encounter-Bethe (BEB) model, on PySCF's Hartree–Fock orbitals with its threshold moved to DFT's ionisation energy, or on G₀W₀'s levels from ωB97X-D3(BJ). Both have core potentials beyond Ne. On 1 measured peak cross section of a transition metal's compound, BEB on Hartree–Fock's levels is off by 0.30 Å² (2.0%), but that is too few to judge."], "members": [{"member": "Cr(CO)2", "note": "In ωB97M-V, Cr(CO)2 is a mixture of spins (⟨S²⟩ is 6.55, against 6.00 for a pure quintet), and no energy is corrected for that.", "BEB on Hartree–Fock's levels": 9.38, "BEB on G₀W₀'s levels": 11.4}, {"member": "Cr(CO)3", "note": "The methods disagree on the spin of Cr(CO)3: the singlet is lower in r²SCAN-D4 and B2GP-PLYP-D3(BJ), by up to 1.17 eV. The relaxed Cr(CO)3 is taken as the quintet in every method.", "BEB on Hartree–Fock's levels": 11.3, "BEB on G₀W₀'s levels": 14.0}, {"member": "Cr(CO)4", "BEB on Hartree–Fock's levels": 14.1, "BEB on G₀W₀'s levels": 16.8}, {"member": "Cr(CO)5", "BEB on Hartree–Fock's levels": 16.5, "BEB on G₀W₀'s levels": 19.3}, {"member": "Cr(CO)6", "BEB on Hartree–Fock's levels": 18.6, "BEB on G₀W₀'s levels": 21.8}], "agreement": {"BEB on G₀W₀'s levels against BEB on Hartree–Fock's levels": {"on_each_member's_sign": {"agree": 5, "disagree": 0}, "on_each_pair's_order": {"agree": 10, "disagree": 0}, "mean_difference": 2.68, "mean_absolute_difference_as_percent_of_the_mean_size": 19.2, "mean_absolute_difference_in_changes_between_members_as_percent_of_their_mean_size": 10.4}}}, {"quantity": "the mean static electronic polarisability, in Å³", "methods_and_checks": ["ωB97M-V without its VV10 term, in PySCF, with all electrons in x2c-TZVPPall and diffuse functions. The polarisability is the electronic part alone, from the dipole in small static fields. The check that follows covers only the members that are marked as within it. On 16 measured polarisabilities (of hydrides, halides, three metallocenes and OsO4), ωB97M-V is off by a mean of 0.31 Å³ (3.6%), which passes the limit of 6% that was set beforehand, as do its trends."], "members": [{"member": "Cr(CO)2", "note": "It has no value, since the dipole didn't change linearly with the field. In ωB97M-V, Cr(CO)2 is a mixture of spins (⟨S²⟩ is 6.55, against 6.00 for a pure quintet), and no energy is corrected for that."}, {"member": "Cr(CO)3", "note": "The methods disagree on the spin of Cr(CO)3: the singlet is lower in r²SCAN-D4 and B2GP-PLYP-D3(BJ), by up to 1.17 eV. The relaxed Cr(CO)3 is taken as the quintet in every method.", "ωB97M-V": 15.1}, {"member": "Cr(CO)4", "ωB97M-V": 14.4}, {"member": "Cr(CO)5", "ωB97M-V": 16.8}, {"member": "Cr(CO)6", "ωB97M-V": 18.4}]}]}